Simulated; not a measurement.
{"formula": "CsLiY2O4", "space_group": "Cmcm", "property": "relaxed structure and formation energy", "method": {"name": "r²SCAN", "program": "dft", "known_error": "On oxides and halides in our tests, it missed measured formation enthalpies by 0.07 eV per atom and volumes by 1% on average. Its competing phases and elements may have used any of our builds. Put on one zero, their energies agreed within 0.13 meV per atom in nine of ten, but about one magnetic run in fifty ended in another state."}, "notes": ["A learned potential took the relaxation's first steps, and DFT finished it. No distortion of lower symmetry was looked for, except any that an order of spins or orbitals brings, so the crystal may be unstable against one.", "The hull is built from a list of measured and predicted phases of these elements, in the same method. Most of those were relaxed by a learned potential and then loosely by DFT, which in a few left the potential's cell as it was.", "In our tests the cohesive energies of 22 transition metals missed by 0.4 eV per atom on average, and a compound carries its elements' errors in proportion.", "A label such as O1 counts that element's sites, in the structure's order.", "The formation energy is relative to bcc Cs, bcc Li, hcp Y (ferromagnetic in r²SCAN, unlike the real metal; the moments lower that metal by about 40 meV per Y atom) and O₂ molecules.", "Our list of phases has no other structure of this formula, so none was compared.", "The gap in r²SCAN is typically 20 to 30% too narrow, by our tests."], "structure": {"cell": {"a": 3.497, "b": 11.867, "c": 11.723}, "sites": [["Cs", "4c", 0, 0.0986, 0.25], ["Li", "4c", 0, 0.8164, 0.25], ["Y", "8f", 0, 0.3641, 0.0582], ["O", "4a", 0, 0, 0], ["O", "4c", 0, 0.3901, 0.25], ["O", "8f", 0, 0.2469, 0.5963]], "relaxed_in": "r²SCAN", "before_relaxation": {"source": "a calculated one from the Alexandria database", "space_group": "Cmcm", "cell": {"a": 3.529, "b": 11.976, "c": 11.842}, "sites": [["Cs", "4c", 0, 0.0984, 0.25], ["Li", "4c", 0, 0.8173, 0.25], ["Y", "8f", 0, 0.364, 0.0581], ["O", "4a", 0, 0, 0], ["O", "4c", 0, 0.3915, 0.25], ["O", "8f", 0, 0.247, 0.5962]]}}, "values": {"formation_energy_eV_per_atom": -3.033, "energy_above_hull_meV_per_atom": 0, "cohesive_energy_eV_per_atom": 5.77, "band_gap_eV": 4.13, "gap_is_direct": false, "least_direct_gap_eV": 4.16, "density_g_per_cm3": 5.21, "volume_Å3_per_atom": 15.2, "magnetic_order": "none", "dimensions_of_bonding": 3, "is_polar": false, "nearest_neighbours_Å": {"Li–O": 1.95, "Y–O": 2.23, "Cs–O": 3.03}, "neighbours": {"Cs": "8 O (2 at 3.03, 4 at 3.11 and 2 at 3.16 Å) and 2 Li at 3.12 Å [1 more O at 3.46 Å]", "Li": "4 O (2 at 1.95 and 2 at 1.96 Å) [LiO₄, with angles of 100, 127 and 135°]", "Y": "6 O at 2.23 to 2.47 Å [YO₆ octahedron, uneven bonds, angles 78 to 103°]", "O1": "4 Y at 2.47 Å and 2 Cs at 3.16 Å", "O2": "2 Li at 1.96 Å (127° apart), 2 Y at 2.27 Å and 2 Cs at 3.03 Å", "O3": "1 Li at 1.95 Å, 3 Y (2 at 2.23 and 1 at 2.28 Å) and 2 Cs at 3.11 Å"}, "shortest_distances_of_other_pairs_Å": {"Li–Y": 2.9, "Cs–Cs": 3.5, "Li–Li": 3.5, "Y–Y": 3.5, "Cs–Y": 3.87}, "lowest_mixture_of_other_formulas": [{"formula": "CsYO2", "space_group": "P6_3/mmc", "share_of_atoms": 0.5, "formation_energy_eV_per_atom": -2.89, "structure_is_from": "the Materials Project"}, {"formula": "LiYO2", "space_group": "Pnma", "share_of_atoms": 0.5, "formation_energy_eV_per_atom": -3.174, "structure_is_by_analogy": true}], "energy_above_that_mixture_meV_per_atom": -1}, "notes_on_the_results": {"notes": ["Through its 4 O, Li shares edges with 4 Y, and corners with 2 Li (Li–O–Li 127°) and 2 Y. Through its 6 O, Y shares edges with 2 Li and 5 Y, and corners with 1 Li and 3 Y (Y–O–Y 164 to 180°). That count leaves out Cs.", "The relaxed crystal is itself among the listed phases, one from Alexandria.", "No moments survive from a start with parallel spins.", "The band gap is indirect, from a point near k = (0, 1, 0.33) to the zone-boundary point k = (0, 1, 0). At their nearest, the two edges' k-points lie 0.18 Å⁻¹ apart. The least direct gap lies at the zone-boundary point k = (0, 1, 0). Here k is in the reciprocal axes of the conventional cell."]}, "run_times": {"relaxation_and_ground_state": ["The learned potential PET-MAD, first guess at the structure, which DFT may not use (16 atoms): 11 s on 4 vCPUs (Intel Xeon).", "r²SCAN single point, 2 runs (16 atoms): 41 s (48 k-points, spin-polarised) and 42 s (192 k-points) on 4 vCPUs (Intel Xeon).", "r²SCAN relaxation (16 atoms, 48 k-points, 5 steps): 29 s on 4 vCPUs (Intel Xeon).", "r²SCAN single point with band energies (16 atoms, 48 k-points, bands at 71 k-points): 13 s on 16 vCPUs (Intel Xeon).", "r²SCAN single point with band energies (16 atoms, 48 k-points, bands at 35 k-points): 25 s on 4 vCPUs (Intel Xeon).", "Together these used 13 vCPU-minutes."]}}